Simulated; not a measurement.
{"series": "A molecule parts over two of the surface's atoms (the etchant: HBr; the proton's relay: none; the surface: bare α-Al₂O₃(1-102); the atoms to which its halves are drawn: Al and O; the earlier steps' gas: HBr)", "what_changes": "the number of earlier steps on that atom", "about": "These values are gathered from the members' own records, and the series may have further members that aren't given here. A pair of members is compared in the methods that have both. The methods disagree on it if two put it in opposite orders, each by more than any stated margin, and it's otherwise too close to tell if one is within that margin. Signs are counted likewise. A percentage is null where the mean size is within the margin. Agreement between methods doesn't show that they're right.", "quantities": [{"quantity": "the reaction energy, in eV", "methods_and_checks": ["Plane-wave PAW DFT on slabs in VASP 6.6.1, with no zero-point terms. A learned potential proposed the structures, r²SCAN+rVV10 converged them, and any other method is a single point on those. This sort of step hasn't been checked against measurements. Where 17 saddles from the same search were set against experiments, mostly for small molecules on silicon and metals, r²SCAN+rVV10's energy from the gas was off by 0.38 eV on average (70% of their mean size), and too low in 16. These checks, and any counts of repeated searches, are from calculations in our DFT code, another code. The quickest 26 of 28 steps that were searched afresh in both codes had the same sort of outcome, though in one a search found only a part of the path. Their r²SCAN+rVV10 barriers and other energies differed by a mean 0.018 eV (under 2%), and by at most 0.05 eV but for two reaction energies (0.13 and 0.28 eV), whose searches probably found different products. The other 2 weren't compared. RPBE has no dispersion term, so can put a state that dispersion binds, as it does a large adsorbed molecule, far too high. The methods' agreement is therefore also counted without it."], "members": [{"member": "0", "note": "Its path ends as Br (on 1 Al) + H (on 1 O).", "r²SCAN+rVV10": -2.05, "HSE06-D3(BJ)": -2.14, "rev-vdW-DF2": -1.9, "RPBE": -1.42}, {"member": "1", "note": "It ends as *AlBr–Br + H (on 1 O), where Br153 is shared with Al134. It's to the lowest product found. The first search's product gives -0.59 eV in r²SCAN+rVV10. The lowest product also has O101–Al131, O121–Al131 and O126–Al131 parted, which its energy includes. The lowest product found is another form of *AlBr–Br + H (on 1 O). ", "r²SCAN+rVV10": -1.05, "HSE06-D3(BJ)": -1.12, "rev-vdW-DF2": -0.89, "RPBE": -0.67}, {"member": "2", "note": "Other bonds changed too, so its value isn't this step's."}], "agreement": {"margin": 0.03, "all methods but RPBE": {"on_each_member's_sign": {"agree": 2, "disagree": 0}, "on_each_pair's_order": {"agree": 1, "disagree": 0}}, "all methods": {"on_each_member's_sign": {"agree": 2, "disagree": 0}, "on_each_pair's_order": {"agree": 1, "disagree": 0}}, "HSE06-D3(BJ) against r²SCAN+rVV10": {"on_each_member's_sign": {"agree": 2, "disagree": 0}, "on_each_pair's_order": {"agree": 1, "disagree": 0}, "mean_difference": -0.08, "mean_absolute_difference_as_percent_of_the_mean_size": 5.2, "mean_absolute_difference_in_changes_between_members_as_percent_of_their_mean_size": 2.0}, "rev-vdW-DF2 against r²SCAN+rVV10": {"on_each_member's_sign": {"agree": 2, "disagree": 0}, "on_each_pair's_order": {"agree": 1, "disagree": 0}, "mean_difference": 0.155, "mean_absolute_difference_as_percent_of_the_mean_size": 10.0, "mean_absolute_difference_in_changes_between_members_as_percent_of_their_mean_size": 1.0}, "RPBE against r²SCAN+rVV10": {"on_each_member's_sign": {"agree": 2, "disagree": 0}, "on_each_pair's_order": {"agree": 1, "disagree": 0}, "mean_difference": 0.505, "mean_absolute_difference_as_percent_of_the_mean_size": 32.6, "mean_absolute_difference_in_changes_between_members_as_percent_of_their_mean_size": 25.0}}}, {"quantity": "the adsorption energy, in eV", "methods_and_checks": ["Plane-wave PAW DFT on slabs in VASP 6.6.1, with no zero-point terms. A learned potential proposed the structures, r²SCAN+rVV10 converged them, and any other method is a single point on those. This sort of step hasn't been checked against measurements. Where 17 saddles from the same search were set against experiments, mostly for small molecules on silicon and metals, r²SCAN+rVV10's energy from the gas was off by 0.38 eV on average (70% of their mean size), and too low in 16. These checks, and any counts of repeated searches, are from calculations in our DFT code, another code. The quickest 26 of 28 steps that were searched afresh in both codes had the same sort of outcome, though in one a search found only a part of the path. Their r²SCAN+rVV10 barriers and other energies differed by a mean 0.018 eV (under 2%), and by at most 0.05 eV but for two reaction energies (0.13 and 0.28 eV), whose searches probably found different products. The other 2 weren't compared. RPBE has no dispersion term, so can put a state that dispersion binds, as it does a large adsorbed molecule, far too high. The methods' agreement is therefore also counted without it."], "members": [{"member": "1", "note": "In its product the new halogen also bridges to a second cation, Al134.", "r²SCAN+rVV10": -0.85, "HSE06-D3(BJ)": -0.88, "rev-vdW-DF2": -0.77, "RPBE": -0.2}, {"member": "2", "note": "Its own record lists a doubt.", "r²SCAN+rVV10": -0.55, "HSE06-D3(BJ)": -0.62, "rev-vdW-DF2": -0.5, "RPBE": 0.07}], "agreement": {"margin": 0.03, "all methods but RPBE": {"on_each_member's_sign": {"agree": 2, "disagree": 0}, "on_each_pair's_order": {"agree": 1, "disagree": 0}}, "all methods": {"on_each_member's_sign": {"agree": 1, "disagree": 1}, "on_each_pair's_order": {"agree": 1, "disagree": 0}}, "HSE06-D3(BJ) against r²SCAN+rVV10": {"on_each_member's_sign": {"agree": 2, "disagree": 0}, "on_each_pair's_order": {"agree": 1, "disagree": 0}, "mean_difference": -0.05, "mean_absolute_difference_as_percent_of_the_mean_size": 7.1, "mean_absolute_difference_in_changes_between_members_as_percent_of_their_mean_size": 13.3}, "rev-vdW-DF2 against r²SCAN+rVV10": {"on_each_member's_sign": {"agree": 2, "disagree": 0}, "on_each_pair's_order": {"agree": 1, "disagree": 0}, "mean_difference": 0.065, "mean_absolute_difference_as_percent_of_the_mean_size": 9.3, "mean_absolute_difference_in_changes_between_members_as_percent_of_their_mean_size": 10.0}, "RPBE against r²SCAN+rVV10": {"on_each_member's_sign": {"agree": 1, "disagree": 1}, "on_each_pair's_order": {"agree": 1, "disagree": 0}, "mean_difference": 0.635, "mean_absolute_difference_as_percent_of_the_mean_size": 90.7, "mean_absolute_difference_in_changes_between_members_as_percent_of_their_mean_size": 10.0}}}]}